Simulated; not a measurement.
{"formula": "BaMnF6", "space_group": "Fm-3m", "property": "relaxed structure and formation energy", "method": {"name": "r²SCAN+U (U = 1.7 eV on Mn)", "program": "dft", "known_error": "On oxides and halides with a U in our tests, it missed measured formation enthalpies by 0.03 eV per atom and volumes by 1% on average. Its competing phases and elements may have used any of our builds. Put on one zero, their energies agreed within 0.13 meV per atom in nine of ten, but about one magnetic run in fifty ended in another state."}, "notes": ["A learned potential took the relaxation's first steps, and DFT finished it. No distortion of lower symmetry was looked for, except any that an order of spins or orbitals brings, so the crystal may be unstable against one.", "The hull is built from a list of measured and predicted phases of these elements, in the same method. Most of those were relaxed by a learned potential and then loosely by DFT, which in a few left the potential's cell as it was.", "The energies of the metals with a U, and of O₂, F₂ and Cl₂, each have a shift that is fitted to measured formation enthalpies.", "In our tests on fluorides of Cr and Co, the method favoured the metal's higher valence by about 0.2 eV per metal atom, which bears on the energy above the hull.", "The formation energy is relative to bcc Ba, Mn's fitted energy and F₂'s fitted energy.", "Its gap is called direct or indirect in the zone of the magnetic cell, which is twice as large as the crystal's primitive cell and folds its bands.", "In our tests on five chlorides and bromides, the gap in r²SCAN with a U was up to 1.5 eV too narrow. We have tested no fluoride, whose gap may be several eV too narrow.", "r²SCAN+U can choose the wrong magnetic order, or give one to a crystal that really has none."], "caution": "Some of these results are doubtful; see the notes after them.", "structure": {"cell": {"a": 8.78}, "sites": [["Ba", "4a", 0, 0, 0], ["Mn", "4b", 0.5, 0.5, 0.5], ["F", "24e", 0.2939, 0, 0]], "relaxed_in": "r²SCAN+U (U = 1.7 eV on Mn)", "before_relaxation": {"source": "a calculated one from the Alexandria database", "space_group": "Fm-3m", "cell": {"a": 8.887}, "sites": [["Ba", "4a", 0, 0, 0], ["Mn", "4b", 0.5, 0.5, 0.5], ["F", "24e", 0.2924, 0, 0]]}}, "values": {"formation_energy_eV_per_atom": -3.204, "energy_above_hull_meV_per_atom": 90, "band_gap_eV": 4.16, "gap_is_direct": true, "least_direct_gap_eV": 4.16, "density_g_per_cm3": 3.01, "volume_Å3_per_atom": 21.15, "magnetic_order": "antiferromagnetic", "kind_of_order_is_decided_in_this_method": false, "net_moment_μB_per_formula_unit": 0.0, "dimensions_of_bonding": 3, "is_polar": false, "nearest_neighbours_Å": {"Mn–F": 1.81, "Ba–F": 2.58}, "neighbours": {"Ba": "6 F at 2.58 Å [BaF₆ octahedron]", "Mn": "6 F at 1.81 Å [MnF₆ octahedron]", "F": "1 Mn at 1.81 Å and 1 Ba at 2.58 Å"}, "lowest_mixture_of_other_formulas": [{"formula": "MnF4", "space_group": "I4_1/a", "share_of_atoms": 0.625, "formation_energy_eV_per_atom": -2.434, "structure_is_from": "the Materials Project"}, {"formula": "BaF2", "space_group": "Fm-3m", "share_of_atoms": 0.375, "formation_energy_eV_per_atom": -4.197, "structure_is_from": "the Materials Project"}], "energy_above_that_mixture_meV_per_atom": -109}, "measured": ["Measured on BaMnF6 (BaGeF6 type, R-3m): density 4.58 g/cm³ (X-ray density)."], "notes_on_the_results": {"notes": ["The lowest orders that were compared lie within 1 meV per magnetic atom of each other, so in this method the crystal would order only below about 10 K, if at all, unless other pairs of spins couple more strongly.", "Through its 6 F, Ba shares corners with 6 Mn. Through its 6 F, Mn shares corners with 6 Ba.", "The crystal lies 90 meV per atom above another structure of this formula, one built by analogy with a form of BaCrF₆, in space group R-3m. That structure has a formation energy of −3.295 eV per atom and 13.8 Å³ per atom, and is listed with 8 atoms in its primitive cell. On its own mesh of k-points, that structure's gap is 3.7 eV in r²SCAN+U (a full calculation may find another magnetic order, and a gap that differs by about 1 eV).", "The magnetic order is undecided, since the lowest states are too close to rank with confidence.", "The gap depends on the order: in r²SCAN+U and on the same k-points, another state, with a net moment of 3.0 μB per formula unit, has a gap that is 0.19 eV narrower.", "Occupations of the d shells' natural orbitals, out of 1 for each spin, with U = 1.7 eV on Mn: Mn, majority 0.99 × 3, 0.39 × 2 and minority 0.29 × 2, 0.13 × 3."]}, "run_times": {"relaxation_and_ground_state": ["The learned potential PET-OMat, first guess at the structure, which DFT may not use (8 atoms): 10 s on 4 vCPUs (AMD EPYC).", "r²SCAN+U single point, 6 runs (spin-polarised): from 5 s (8 atoms, 4×4×4 k-mesh, light settings) to 15 s (16 atoms, 108 k-points) on 4 vCPUs (AMD EPYC), summing to 59 s.", "r²SCAN+U relaxation (8 atoms, 4×4×4 k-mesh, spin-polarised, 5 steps): 10 s on 4 vCPUs (AMD EPYC).", "r²SCAN+U single point (8 atoms, 4×4×4 k-mesh, light settings): 5 s on 4 vCPUs (AMD EPYC).", "r²SCAN+U single point with band energies, 2 runs (16 atoms, 108 k-points, spin-polarised): 16 s (bands at 40 k-points) and 19 s (bands at 47 k-points) on 16 vCPUs (AMD EPYC).", "Together these used 15 vCPU-minutes."]}}